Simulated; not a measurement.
{"formula": "Y2Mn2C3", "space_group": "C2/m", "property": "magnetic moments under pressure", "method": {"name": "r²SCAN, from cells of slightly less and more volume with the shape and atoms relaxed, at 0 K", "program": "dft", "known_error": "In our tests of r²SCAN on three strongly magnetic metals, the net moment's fall with pressure was within 12% of the measured one in two of them, but three times too small in YFe₂, and in 29 crystals whose d ln m/d ln V was 1 or more, another meta-GGA found no magnetic order in half, and typically differed by a factor of two in the rest."}, "notes": ["The remaining notes are on the crystal's structure and ground state.", "r²SCAN can give a metal moments that are too large, or that the real one lacks, and can choose the wrong order."], "structure": {"cell": {"a": 10.354, "b": 3.395, "c": 5.541, "beta": 105.89}, "sites": [["Y", "4i", 0.3935, 0, 0.6862], ["Mn", "4i", 0.156, 0, 0.8911], ["C", "2a", 0, 0, 0], ["C", "4i", 0.287, 0, 0.2299]], "relaxed_in": "r²SCAN", "starting_structure": "a calculated one, made by putting other elements into a structure from the Materials Project or the Crystallography Open Database and relaxing it with the learned potential PET-OMat"}, "values": {"log_moment_slope_with_log_volume": 2.56, "hydrostatic_bulk_modulus_GPa": 133}, "ground_state": {"method": "r²SCAN", "program": "dft", "energy_above_hull_meV_per_atom": 27, "magnetic_order": "antiferromagnetic"}, "notes_on_the_results": {"notes": ["With 2% less and more volume (steps of 0.02 in ln V), and the shape and atoms relaxed, in the same magnetic order, the pressure changes by +2.79 and −2.55 GPa, which is a bulk modulus of 133 GPa. Each 1% of volume changes a by 0.40%, b by 0.36% and c by 0.27%, and the angles too.", "The integral of the spin density's size, which is 0.68 μB per atom, changes by −5.17% when squeezed and by +5.05% when stretched, so d ln m/d ln V is 2.56."]}, "run_times": {"this_property": ["r²SCAN relaxation in a fixed cell, 7 runs (7 atoms, 972 k-points, spin-polarised): from 29 s (2 steps) to 44 s (4 steps) on 16 vCPUs (AMD EPYC), summing to 4.2 min."]}}